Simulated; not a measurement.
{"material": "amorphous SiO₂/largely crystalline HfO₂ with an oxide layer of Tm, at 10.9×10¹⁴ cations/cm²", "family": "thinner and thicker dipole layers between amorphous silica and largely crystalline hafnia", "design": {"dopant": "Tm", "codopant": null, "share": 50, "cations": 12}, "added_cations_1e14_per_cm2": {"Tm": 10.88}, "method": "Learned potentials made this structure. NEP89 quenched the two films, and PET-MAD relaxed them, and then, with every mass set to 25 u, melted the middle of the stack at 5000 K, held it at 3200 K for 4.5 ps, cooled it to 1400 K in 9 ps and then to 100 K, and relaxed it. r²SCAN in our DFT code at 500 eV (PAW, Γ point, dipole correction) then relaxed it for up to 12 steps, towards 0.12 eV/Å. Atoms tagged 0 stayed where the potentials put them, and those tagged 2 moved as one body. The undoped stacks' and crystalline oxides' values were calculated beforehand in our DFT code, with the same PAW files. A threshold shift is the vacuum step of a blank, which is the same stack with a layer of HfO₂, less this stack's. The learned potential is poor for open 4f shells, so it melted Lu in place of Tm, and only the DFT relaxation tells the two apart. There Tm is trivalent, with its 4f electrons held in the core, so their levels are left out of the gap. The blank's layer has as many cations as this one. What HSE06 adds to the blank is taken from a blank with eight. No cell was tested for whether bonds still join the silica to the hafnia.", "check_against_measurements": "At this dose the method failed its check. With La, Al and Y, mean shifts from the blank were 0.37 V off, where predicting no shift gives 0.29, though the three came out in the measured order. From the stack with no layer, which wasn't the check's zero, they were 0.20 V off. The measured values were interpolated or scaled from other doses, and the other elements and quantities are unchecked at this one. No measured shift was compared for Tm.", "limits": "There is no silicon channel, gate metal or fixed charge, and the layer was put at the interface by hand. The potentials have no explicit long-range electrostatics. PET-MAD's energies favour large dipoles more than r²SCAN's do, so it probably exaggerates differences between layers. The slab's free faces can set its gap. The melt's height is fixed by an assumed volume for each oxide, which the added thickness mostly repeats.", "note": "This is one small glass. Its step scatters from glass to glass by 0.6 to 1.2 V, depending on the layer, so only the mean of many is a prediction. A state's shares are as our DFT code divides it among the atoms, and another division would give other shares.", "caution": "Some of these results are doubtful; see the notes after them.", "zero_of_the_shifts": "The blank only adds HfO₂ to HfO₂, which should shift nothing, yet its vacuum step lies 0.41 ± 0.05 V from that of the stack with no layer, for an unknown cause. So the zero of these shifts is unsure by about that much, and those from the blank were mostly more negative than the measured ones. This layer's mean shift is negative from the blank and positive from the stack with no layer, so the calculation doesn't show which way it moves a threshold.", "threshold_shift_of_all_cells_V": {"mean": -0.392, "standard_error": 0.08, "cells": 128, "mean_from_the_stack_with_no_layer": 0.018}, "r2SCAN": {"vacuum_step_hafnia_less_silica_eV": -1.135, "slab_gap_eV": 4.064, "highest_filled_state_shares": {"O": 0.96, "Si": 0.03, "Hf": 0.0, "Tm": 0.02}, "lowest_empty_state_shares": {"O": 0.43, "Si": 0.0, "Hf": 0.57, "Tm": 0.0}, "threshold_shift_V": -0.581, "largest_force_left_eV_per_angstrom": 0.088, "dopants": {"Tm": {"effective_coordination_number": 5.25, "oxygen_bond_angstrom": 2.203, "share_of_its_oxygens_on_Si": 0.6, "share_of_its_oxygens_on_Hf": 0.38}}, "Si_O_Si_bridges": 37, "oxygens_on_one_Si": 22, "O_O_bonds": 0}, "structure_from_the_learned_potentials": {"cell_angstrom": [10.5, 10.5, 30.0], "elements": "O O Si O O O O O O Si Si Si Si O O Si O Si O O O Si Si O O Si O O Si O O O O Si O Si Si O O Si O O O O O O O O Si O O O Si O O O O Si Si Si Si O Si Si O O O O O Si O O Hf O O Hf O Hf Hf O O O Hf Hf O O Hf O Hf O Hf O O O Hf O Hf O O O O O Hf O O O O O O O O O O O O O O O O Hf O O Hf Hf O O O Hf O O Hf Hf O O O Hf O O Hf Hf O Hf Hf Hf O Tm Tm O O O O O O O O O Tm Tm Tm Tm Tm Tm O Tm O Tm O O O Tm O Tm O O", "tags": "110010010100100011101110111010101001111001101001011001010110000100111010212121212121211122222212111112212222111211112111111211222211222212212122111111111111111111111111111111", "positions_angstrom": [[9.853, 6.952, 13.616], [4.532, 8.386, 9.754], [0.344, 5.976, 5.998], [9.718, 9.804, 5.186], [3.616, 3.619, 12.367], [4.152, 6.838, 7.684], [7.251, 0.693, 5.07], [8.883, 4.731, 11.185], [0.529, 8.757, 7.305], [5.801, 2.981, 16.258], [0.458, 9.596, 8.677], [3.5, 6.407, 6.257], [6.268, 5.831, 15.41], [6.832, 5.11, 6.548], [0.654, 3.058, 7.729], [5.507, 4.121, 6.416], [6.664, 10.427, 9.569], [9.487, 8.628, 11.08], [7.89, 5.672, 8.9], [6.113, 8.684, 7.69], [1.144, 4.291, 11.107], [4.992, 3.73, 9.508], [8.228, 6.05, 10.421], [4.323, 5.068, 5.801], [2.879, 10.336, 11.799], [2.64, 0.307, 10.288], [0.656, 8.995, 14.795], [5.189, 3.599, 7.924], [0.627, 2.073, 9.046], [5.562, 2.706, 5.544], [5.633, 4.95, 10.274], [8.28, 10.356, 7.274], [5.504, 0.385, 11.823], [6.818, 10.139, 7.957], [4.544, 0.043, 5.154], [2.782, 4.332, 11.156], [0.527, 8.031, 13.513], [1.791, 1.687, 10.128], [9.722, 9.41, 9.657], [5.759, 1.071, 5.707], [3.595, 9.379, 7.305], [9.461, 7.093, 10.502], [5.804, 2.448, 10.14], [9.48, 6.137, 6.927], [5.429, 7.23, 15.42], [8.721, 3.647, 7.278], [3.735, 7.748, 5.295], [1.856, 9.459, 9.609], [0.486, 8.895, 5.671], [9.954, 2.611, 10.058], [7.075, 6.658, 11.374], [1.92, 6.02, 6.475], [4.563, 8.34, 8.109], [1.893, 1.746, 14.035], [1.916, 9.595, 5.226], [3.373, 3.741, 9.747], [0.292, 7.362, 5.101], [5.496, 0.902, 10.295], [1.565, 5.792, 16.999], [8.717, 0.44, 5.802], [3.476, 9.358, 5.676], [0.119, 4.393, 5.519], [10.071, 3.192, 6.513], [10.166, 3.665, 11.285], [9.642, 1.796, 5.801], [0.574, 0.648, 8.301], [4.061, 0.619, 9.57], [0.332, 8.765, 12.005], [8.988, 9.456, 16.87], [8.234, 5.179, 7.415], [5.06, 2.132, 15.1], [5.866, 0.78, 7.304], [6.62, 5.864, 23.403], [8.692, 8.327, 19.422], [4.871, 6.978, 23.112], [4.782, 9.542, 20.782], [6.618, 4.491, 24.875], [4.979, 4.626, 20.797], [1.372, 3.2, 24.503], [2.441, 6.396, 15.832], [3.121, 4.491, 24.874], [6.455, 0.499, 21.286], [8.371, 8.451, 24.499], [1.574, 3.161, 21.076], [1.373, 9.706, 22.916], [7.834, 0.669, 19.052], [7.05, 6.902, 19.635], [10.023, 0.086, 21.21], [3.119, 5.864, 23.4], [3.12, 9.741, 24.875], [10.121, 0.618, 23.399], [10.12, 4.494, 24.876], [3.121, 2.05, 24.93], [6.621, 7.3, 24.928], [1.286, 10.13, 20.425], [1.372, 4.455, 22.919], [10.193, 8.458, 18.125], [10.186, 5.751, 21.241], [5.522, 4.601, 16.16], [2.442, 6.165, 18.375], [4.697, 7.799, 12.597], [8.369, 4.456, 22.92], [8.371, 3.2, 24.503], [0.128, 6.54, 17.415], [10.121, 2.052, 24.927], [3.12, 7.3, 24.925], [4.871, 1.729, 23.112], [10.121, 7.303, 24.927], [10.098, 2.998, 21.257], [3.608, 8.803, 16.96], [3.692, 8.079, 19.988], [8.369, 9.705, 22.915], [4.78, 10.497, 19.06], [6.6, 8.504, 20.836], [0.633, 10.165, 18.44], [3.085, 0.135, 21.302], [8.37, 6.98, 23.111], [8.36, 5.407, 19.152], [6.756, 5.793, 21.335], [8.624, 4.23, 20.837], [5.269, 5.819, 19.191], [3.906, 3.011, 20.495], [8.418, 1.057, 17.169], [6.62, 0.615, 23.402], [1.223, 4.228, 19.486], [3.028, 5.563, 21.261], [10.12, 9.744, 24.869], [1.372, 8.45, 24.499], [4.87, 9.702, 22.918], [1.372, 1.732, 23.112], [8.119, 9.953, 20.654], [1.416, 6.202, 20.247], [4.872, 4.453, 22.917], [6.621, 2.05, 24.928], [6.621, 9.741, 24.874], [4.871, 8.448, 24.501], [2.434, 1.393, 17.068], [8.37, 1.731, 23.111], [3.12, 0.615, 23.403], [0.982, 2.418, 17.995], [1.37, 6.98, 23.11], [4.135, 7.4, 18.219], [10.12, 5.866, 23.403], [4.872, 3.199, 24.501], [6.594, 5.356, 13.881], [2.869, 8.036, 11.369], [8.846, 4.585, 17.161], [1.482, 1.621, 19.824], [6.739, 3.433, 20.538], [10.364, 1.618, 16.133], [7.623, 6.265, 16.219], [9.966, 3.342, 12.852], [3.594, 10.236, 14.794], [6.676, 0.116, 16.47], [0.91, 8.121, 19.929], [8.181, 9.131, 11.795], [0.544, 3.179, 14.735], [3.872, 1.395, 13.34], [3.48, 8.042, 14.807], [7.081, 8.547, 16.381], [8.736, 5.269, 13.474], [5.702, 1.821, 19.625], [9.482, 4.492, 15.197], [5.189, 5.665, 12.139], [1.21, 4.173, 16.792], [1.525, 0.27, 15.452], [9.47, 2.726, 18.21], [5.209, 2.41, 17.659], [7.453, 2.831, 16.457], [6.177, 8.783, 11.364], [6.138, 7.957, 18.123], [4.427, 0.437, 16.833], [2.053, 7.507, 13.277], [3.156, 5.915, 11.25]]}, "structure_after_r2SCAN": {"cell_angstrom": [10.5, 10.5, 30.0], "elements": "O O Si O O O O O O Si Si Si Si O O Si O Si O O O Si Si O O Si O O Si O O O O Si O Si Si O O Si O O O O O O O O Si O O O Si O O O O Si Si Si Si O Si Si O O O O O Si O O Hf O O Hf O Hf Hf O O O Hf Hf O O Hf O Hf O Hf O O O Hf O Hf O O O O O Hf O O O O O O O O O O O O O O O O Hf O O Hf Hf O O O Hf O O Hf Hf O O O Hf O O Hf Hf O Hf Hf Hf O Tm Tm O O O O O O O O O Tm Tm Tm Tm Tm Tm O Tm O Tm O O O Tm O Tm O O", "tags": "110010010100100011101110111010101001111001101001011001010110000100111010212121212121211122222212111112212222111211112111111211222211222212212122111111111111111111111111111111", "positions_angstrom": [[9.819, 6.73, 13.57], [4.53, 8.398, 9.743], [0.344, 5.976, 5.998], [9.718, 9.804, 5.186], [3.43, 3.86, 12.343], [4.152, 6.838, 7.684], [7.251, 0.693, 5.07], [8.811, 4.685, 11.156], [0.529, 8.757, 7.305], [5.778, 2.733, 16.188], [0.458, 9.596, 8.677], [3.5, 6.407, 6.257], [6.193, 5.558, 15.236], [6.832, 5.11, 6.548], [0.654, 3.058, 7.729], [5.507, 4.121, 6.416], [6.665, 10.39, 9.572], [9.488, 8.574, 11.108], [7.866, 5.678, 8.889], [6.113, 8.684, 7.69], [1.057, 4.336, 10.848], [4.99, 3.662, 9.501], [8.163, 6.026, 10.426], [4.323, 5.068, 5.801], [2.851, 10.268, 11.751], [2.628, 0.294, 10.262], [0.96, 8.515, 14.792], [5.189, 3.599, 7.924], [0.614, 2.066, 9.037], [5.562, 2.706, 5.544], [5.633, 4.874, 10.27], [8.28, 10.356, 7.274], [5.487, 0.328, 11.808], [6.818, 10.139, 7.957], [4.544, 0.043, 5.154], [2.691, 4.391, 10.989], [0.578, 7.691, 13.447], [1.745, 1.656, 10.15], [9.763, 9.386, 9.706], [5.759, 1.071, 5.707], [3.595, 9.379, 7.305], [9.404, 7.061, 10.5], [5.833, 2.395, 10.12], [9.48, 6.137, 6.927], [5.35, 6.946, 15.251], [8.721, 3.647, 7.278], [3.735, 7.748, 5.295], [1.868, 9.444, 9.569], [0.486, 8.895, 5.671], [9.881, 2.56, 9.987], [7.004, 6.636, 11.368], [1.92, 6.02, 6.475], [4.563, 8.34, 8.109], [1.84, 1.369, 13.993], [1.916, 9.595, 5.226], [3.374, 3.608, 9.721], [0.292, 7.362, 5.101], [5.494, 0.86, 10.288], [1.596, 5.486, 16.888], [8.717, 0.44, 5.802], [3.476, 9.358, 5.676], [0.119, 4.393, 5.519], [10.071, 3.192, 6.513], [10.123, 3.657, 11.161], [9.642, 1.796, 5.801], [0.574, 0.648, 8.301], [4.051, 0.624, 9.565], [0.351, 8.608, 12.043], [9.006, 9.183, 16.644], [8.234, 5.179, 7.415], [5.0, 1.93, 15.032], [5.866, 0.78, 7.304], [6.573, 5.424, 23.171], [8.593, 7.981, 19.112], [4.824, 6.538, 22.88], [4.716, 9.098, 20.518], [6.572, 4.051, 24.644], [4.882, 4.327, 20.568], [1.326, 2.761, 24.272], [2.721, 6.171, 15.97], [3.075, 4.052, 24.642], [6.432, 0.097, 21.071], [8.325, 8.011, 24.267], [1.437, 2.657, 20.902], [1.327, 9.266, 22.685], [7.895, 0.305, 18.855], [6.95, 6.553, 19.395], [10.018, -0.387, 20.946], [3.073, 5.424, 23.169], [3.074, 9.301, 24.643], [10.074, 0.178, 23.167], [10.074, 4.054, 24.644], [3.074, 1.611, 24.698], [6.574, 6.861, 24.696], [1.286, 9.672, 20.134], [1.326, 4.015, 22.688], [10.164, 8.061, 17.864], [10.096, 5.315, 21.047], [5.538, 4.368, 16.129], [2.324, 5.799, 18.33], [4.591, 7.754, 12.528], [8.322, 4.016, 22.689], [8.325, 2.76, 24.271], [0.121, 6.204, 17.091], [10.074, 1.613, 24.696], [3.073, 6.86, 24.694], [4.824, 1.289, 22.881], [10.074, 6.864, 24.695], [9.992, 2.557, 21.074], [3.589, 8.596, 16.79], [3.566, 7.774, 19.624], [8.323, 9.265, 22.683], [4.811, 10.128, 18.857], [6.536, 8.113, 20.608], [0.821, 9.616, 18.099], [3.046, -0.256, 21.062], [8.324, 6.54, 22.88], [8.304, 5.102, 18.939], [6.673, 5.419, 21.102], [8.552, 3.83, 20.577], [5.168, 5.498, 18.966], [3.809, 2.678, 20.336], [8.395, 0.769, 17.008], [6.574, 0.175, 23.171], [1.188, 3.825, 19.352], [3.047, 5.296, 21.075], [10.074, 9.304, 24.637], [1.325, 8.011, 24.268], [4.824, 9.262, 22.686], [1.326, 1.292, 22.88], [8.092, 9.555, 20.412], [1.351, 5.827, 20.152], [4.825, 4.013, 22.686], [6.575, 1.611, 24.697], [6.575, 9.302, 24.642], [4.825, 8.008, 24.27], [2.455, 1.171, 16.981], [8.324, 1.292, 22.88], [3.074, 0.175, 23.172], [0.966, 2.21, 17.829], [1.324, 6.541, 22.879], [4.028, 7.003, 17.831], [10.073, 5.426, 23.172], [4.825, 2.76, 24.269], [6.448, 5.021, 13.724], [2.786, 7.99, 11.244], [8.723, 4.258, 16.971], [1.345, 1.189, 19.586], [6.676, 3.084, 20.312], [10.366, 1.35, 16.061], [7.643, 5.996, 15.856], [10.047, 3.269, 12.711], [3.616, 10.009, 14.688], [6.667, -0.157, 16.289], [0.735, 7.685, 19.752], [8.187, 9.1, 11.829], [0.624, 2.937, 14.562], [3.832, 1.108, 13.331], [3.412, 7.847, 14.635], [7.065, 8.285, 16.182], [8.658, 5.042, 13.468], [5.516, 1.483, 19.593], [9.487, 4.126, 15.078], [5.038, 5.595, 12.081], [1.32, 3.899, 16.57], [1.478, -0.06, 15.518], [9.427, 2.501, 18.087], [5.239, 2.129, 17.588], [7.422, 2.547, 16.284], [6.153, 8.716, 11.346], [6.06, 7.568, 17.85], [4.442, 0.172, 16.711], [2.035, 7.06, 13.092], [3.119, 5.95, 10.861]]}, "notes_on_the_results": {"known_limit": "Where our DFT code holds a lanthanide's 4f shell in the core, it uses pslibrary's PAW files with an added f projector. That projector was set by agreement with VASP, so a repeat in VASP isn't wholly independent. "}, "run_times": ["melt and quench of 2 cells with the learned potential PET-MAD, 64 runs (174 atoms): 3,238 to 5,021 s each on 4 vCPUs (AMD EPYC).", "r²SCAN relaxation in our DFT code, 128 runs (174 atoms): 156 to 1,093 s each on 16 vCPUs (AMD EPYC, Intel Xeon).", "HSE06 single point in our DFT code, 4 runs (174 atoms): 609 to 1,750 s each on 16 vCPUs (AMD EPYC, Intel Xeon)."]}